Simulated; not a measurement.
{"formula": "MgAl2O4", "space_group": "Fd-3m", "property": "relaxed structure and ground state", "method": {"name": "PBEsol", "program": "dft", "in_general": "The crystal is relaxed with density functional theory in a plane-wave PAW code, using PBEsol, a GGA functional, with spin. DFT starts from a learned potential's guess (PET-MAD or PET-OMat) where that lies near the starting structure, and from the starting structure too where the guess goes far. A few collinear magnetic orders are tried wherever a moment survives, and the relaxation keeps the starting symmetry unless such an order lowers it. All this is at 0 K, for perfectly ordered crystals, without zero-point energy, spin–orbit coupling, a Hubbard U or long-range dispersion forces."}, "structure": {"origin_choice": 2, "cell": {"a": 8.106}, "sites": [["Mg", "8a", 0.125, 0.125, 0.125], ["Al", "16d", 0.5, 0.5, 0.5], ["O", "32e", 0.2635, 0.2635, 0.2635]], "relaxed_in": "PBEsol", "starting_structure": "a measured one from the Crystallography Open Database", "before_relaxation": {"space_group": "Fd-3m", "origin_choice": 2, "cell": {"a": 8.09}, "sites": [["Mg", "8a", 0.125, 0.125, 0.125], ["Al", "16d", 0.5, 0.5, 0.5], ["O", "32e", 0.2633, 0.2633, 0.2633]]}}, "values": {"volume_Å3_per_atom": 9.51, "density_g_per_cm3": 3.55, "formation_energy_eV_per_atom": -3.041, "band_gap_eV": 5.21, "least_direct_gap_eV": 5.22, "magnetic_order": "none"}, "measured": ["Measured at an unlisted temperature: a = 8.090 Å (Finger et al., Physics and Chemistry of Minerals, 1986; COD 9005807). The relaxed volume is 0.6% larger. In the measured cell, the relaxed fractional coordinates put every atom within 0.01 Å of its measured place."], "notes_on_the_results": {"notes": ["Relaxed MgAl₂O₄: space group Fd-3m, 14 atoms in the primitive cell, 9.51 Å³ per atom, 3.55 g/cm³", "Neighbours: Mg has 4 O at 1.95 Å [MgO₄ tetrahedron]. Al has 6 O at 1.92 Å [AlO₆ octahedron, angles 83 to 97°]. O has 3 Al at 1.92 Å and 1 Mg at 1.95 Å. The shortest Al–Al distance is 2.87 Å, Mg–Al 3.36 Å and Mg–Mg 3.51 Å.", "Formation energy: −3.041 eV per atom, from hcp Mg (space group P6_3/mmc), fcc Al (space group Fm-3m) and O₂ molecules.", "Magnetism: no moments survive from a start with parallel spins.", "Band gap (PBEsol): 5.21 eV, indirect, from a point near k = (0.24, 0.24, 0.05) to Γ. At their nearest, the two edges' k-points lie 0.26 Å⁻¹ apart. The least direct gap is 5.22 eV, at Γ. Here k is in the reciprocal axes of the conventional cell."]}, "run_times": {"this_calculation": ["PBEsol single point, 2 runs (14 atoms): 2 s (7×7×7 k-mesh) and 3 s (4×4×4 k-mesh, spin-polarised) on 4 vCPUs (Intel Xeon).", "PBEsol relaxation (14 atoms, 4×4×4 k-mesh, 4 steps): 3 s on 4 vCPUs (Intel Xeon).", "PBEsol single point with band energies, 2 runs (14 atoms, 4×4×4 k-mesh): 2 s (bands at 9 k-points) and 10 s (bands at 33 k-points) on 4 vCPUs (Intel Xeon).", "Together these used 80 vCPU-seconds."]}}